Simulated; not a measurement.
{"formula": "CdZn4Se4S", "space_group": "Imm2", "property": "point defect", "of": {"defect": "N on Se's site", "site": ["Se", "4d", 0, 0.3016, 0.2743]}, "method": {"name": "r²SCAN supercell at one k-point, searched from several starting structures in PBEsol, corrected for its size, and set against HSE06's band edges", "program": "VASP 6.6.1, with our DFT code for the band edges and the permittivity, and pydefect 0.10.1 for the correction", "known_error": "Twenty-four acceptors' levels were 0.26 eV from measured ones on average, and mostly too deep; formation energies were 0.5 eV off for Schottky and Frenkel pairs, nearly all in halides, and a like calculation of neutral oxygen vacancies was 0.8 eV off."}, "notes": ["Only the nearest neighbours are listed, so longer bonds may be left out.", "The remaining notes are on the crystal's structure and ground state.", "The gap in r²SCAN is typically 20 to 30% too narrow, by our tests."], "caution": "Some of these results are doubtful; see the notes after them.", "values": {"stable_charges": null, "transition_levels": null, "formation_energy_with_fermi_level_at_valence_band_top_eV": null, "formation_energy_with_fermi_level_in_mid_gap_eV": null}, "structure": {"cell": {"a": 4.03, "b": 20.11, "c": 5.722}, "sites": [["Cd", "2a", 0, 0, 0], ["Zn", "4d", 0, 0.203, 0.0213], ["Zn", "4d", 0, 0.4007, 0.0198], ["Se", "4d", 0, 0.105, 0.2758], ["Se", "4d", 0, 0.3016, 0.2743], ["S", "2b", 0, 0.5, 0.2309]], "relaxed_in": "r²SCAN", "starting_structure": "a calculated one from the Materials Project"}, "ground_state": {"method": "r²SCAN", "program": "our DFT code", "energy_above_hull_meV_per_atom": 13, "magnetic_order": "none"}, "notes_on_the_results": {"notes": ["Charges from +1 to −1 were calculated, in a supercell of 50 atoms whose images lie 9.9 Å apart. There, at one mean-value k-point, away from Γ, VASP relaxed nine defect structures with PBEsol, and then, with r²SCAN, the best at each charge that the defect held. A relaxation stops, often at its first step in the second functional, once it is predicted to gain under 4 meV more in the first or 8 meV in the second, and that gain is counted. One that runs out of steps may have up to 50 meV left. The size correction (after Kumagai and Oba) uses a static permittivity of 9.5. Of two sites it is on the one that is lowest at a charge of −1, by 0.05 eV in PBEsol. Its other charges were started only there, and on another site its levels may differ.", "The band edges are HSE06's, by our DFT code, 2.3 eV apart. Aligned by the mean electrostatic potential, HSE06's valence-band top lies 0.34 eV below r²SCAN's, and its conduction-band bottom 0.20 eV above r²SCAN's, whose gap is 1.76 eV with the supercell's settings. Unless it is said below, a deep level stays put while those edges move, so its depth changes by that edge's shift.", "The defect's levels aren't settled, since at a charge of +1 the whole cell rearranged. Started from the same rearrangement, the perfect supercell gains nothing that matters in PBEsol, so the rearrangement is the defect's own, and reaches too far for this cell.", "The study goes on without counting those runs of the defect, so none of the numbers below is settled. That leaves no calculated state at a charge of +1, though one there may be stable. It may lie far lower, so any formation energy below may be far too high, and any charge beyond those that were calculated is a guess. As the Fermi level rises through the gap, the defect's charge goes from 0 to −1. (0/−1) is shallow: no deeper state of its hole was found, and a hydrogen-like model with a calculated band mass of 0.47 free-electron masses binds it by roughly 0.071 eV.", "At a charge of −1, it has 4 Zn at 1.98 Å, where Se had 4 Zn at 2.46 Å.", "Formation energy, not settled: 2.11 eV with the Fermi level in mid-gap (3.18 eV at the valence-band top and 0.96 eV at the conduction-band bottom), under the conditions of growth that favour the defect most, with chemical potentials, counted from the elements at 0 K, of −1.03 eV for N and −1.53 eV for Se, in equilibrium with elemental Cd, N₂ gas at 1000 K and 1 bar and solid CdSe from the Materials Project. These energies put the crystal 13 meV per atom above its competing phases of other formulas, which is within the functional's error, so it is taken as level with them, which narrows the chemical potentials' range or fixes them.", "At a charge of +1 at least one starting structure didn't settle, or rearranged the whole cell, and is left out.", "These further numbers aren't settled. A state at a charge of +1 isn't counted, since the whole cell rearranged. If it is counted, then by r²SCAN's own states, at +1 and −1, the uncounted state at a charge of +1 misses being stable by 0.75 eV."]}, "run_times": {"this_property": ["Our DFT code, r²SCAN single point (10 atoms, 40 k-points): 6 s on 4 vCPUs (AMD EPYC 9R45).", "Our DFT code, HSE06 single point (10 atoms, 48 k-points): 54 s on 16 vCPUs (Intel Xeon).", "Our DFT code, r²SCAN single point with band energies (10 atoms, 100 k-points, bands at 4 k-points): 33 s on 4 vCPUs (Intel Xeon Platinum 8259CL).", "Our DFT code, r²SCAN DFPT Γ-point phonons, permittivity and Born charges with their ground state (10 atoms, 60 k-points, 405-point k-mesh for the density and further k-points of its own for the field's response): 6.5 min on 4 vCPUs (Intel Xeon 6975P-C).", "pydefect, finite-size charge corrections, 12 runs: 1 to 3 s each on 4 vCPUs (AMD EPYC), summing to 29 s.", "Its runs, timed or not, include those on the perfect crystal, and any on an element, but not those behind its hull of competing phases."]}}